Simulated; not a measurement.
{"formula": "CaCu2Si8O20", "space_group": "P-42_1c", "property": "spin–orbit splittings at the band edges", "method": {"name": "r²SCAN with spin–orbit coupling", "program": "dft", "known_error": "In our tests on 11 semiconductors with no atom heavier than tellurium, r²SCAN's split-off energies were typically 5% under the measured ones (in Carrier and Wei, arXiv:cond-mat/0403409), while its gaps are usually too narrow, and its spin splittings have had only one test against measurement (Sakano et al., arXiv:1205.3005)."}, "notes": ["The bands, and so the gap, were made self-consistent with spin–orbit coupling, with no atom moved.", "The remaining notes are on the crystal's structure and ground state.", "In our tests on oxides and fluorides of Cu or Ag that is beyond divalent, the gap in r²SCAN was typically 45 to 65% narrower than HSE06's, which may itself be too wide."], "values": {"r²SCAN_gap_without_the_coupling_eV": 1.78, "r²SCAN_gap_with_the_coupling_eV": 1.77, "valence_top_at": "Γ", "conduction_bottom_at": "M", "valence_spin_splitting_meV": 0, "valence_spin_splitting_coefficient_α_eV_Å": "under 0.05", "conduction_spin_splitting_meV": 0}, "structure": {"cell": {"a": 7.217, "c": 15.182}, "sites": [["Ca", "2a", 0, 0, 0], ["Cu", "4d", 0, 0.5, 0.0872], ["Si", "8e", 0.1846, 0.2572, 0.3534], ["Si", "8e", 0.1825, 0.7448, 0.8531], ["O", "8e", 0.0338, 0.7345, 0.3742], ["O", "8e", 0.0384, 0.2263, 0.8759], ["O", "8e", 0.1005, 0.2687, 0.0817], ["O", "8e", 0.098, 0.7283, 0.5866], ["O", "8e", 0.2119, 0.2247, 0.2487]], "relaxed_in": "r²SCAN", "starting_structure": "a calculated one from the Materials Project"}, "ground_state": {"method": "r²SCAN", "program": "dft", "energy_above_hull_meV_per_atom": 71, "magnetic_order": "none"}, "notes_on_the_results": {"notes": ["Without the coupling, neither edge is a threefold level that lies clear of the other bands, so no split-off energy is given.", "Spins at the valence edge: the band's two branches lie within 1 meV of each other. Near Γ they have no splitting that is linear in k, or one with a coefficient under 0.05 eV Å.", "Spins at the conduction edge: the band's two branches lie within 1 meV of each other. At M the level is fourfold, or nearly, so no one linear coefficient describes it."]}, "run_times": {"this_property": ["r²SCAN+SOC single point with band energies (62 atoms, 16 k-points, with a search for the band edges over many further k-points): 3.2 min on 16 vCPUs (AMD EPYC)."]}}